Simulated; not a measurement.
{"formula": "SrMgSF2", "space_group": "P4mm", "property": "electric field gradients and quadrupole couplings", "method": {"name": "r²SCAN", "program": "dft", "known_error": "In our tests on 74 crystals, 83 quadrupole couplings of various elements lay typically 10% from the measured ones, and within 25% four times in five, though small ones can be far off."}, "notes": ["The gradients are for atoms at rest. Vzz is the tensor's principal value of largest size. A coupling is the size of eQVzz/h, for the isotope's tabulated quadrupole moment Q (Stone, IAEA, INDC(NDS)-0833, 2021).", "The remaining notes are on the crystal's structure and ground state.", "The gap in r²SCAN is typically 20 to 30% too narrow, by our tests."], "values": {"sites": {"Sr": {"Vzz_1e21_V_per_m2": 6.57, "asymmetry": 0.0, "isotope": "87Sr", "quadrupole_coupling_size_MHz": 48.5, "highest_NQR_line_MHz": 8.08}, "Mg": {"Vzz_1e21_V_per_m2": 0.123, "asymmetry": 0.0, "Vzz_axis": "along c", "isotope": "25Mg", "quadrupole_coupling_size_MHz": 0.59, "highest_NQR_line_MHz": 0.177}, "S": {"Vzz_1e21_V_per_m2": 3.32, "asymmetry": 0.0, "isotope": "33S", "quadrupole_coupling_size_MHz": 5.58, "highest_NQR_line_MHz": 2.79}, "F": {"Vzz_1e21_V_per_m2": 4.43, "asymmetry": 0.04}}}, "structure": {"cell": {"a": 3.948, "c": 5.602}, "sites": [["Sr", "1a", 0, 0, 0], ["Mg", "1b", 0.5, 0.5, 0.4005], ["S", "1b", 0.5, 0.5, 0.8298], ["F", "2c", 0.5, 0, 0.3096]], "relaxed_in": "r²SCAN", "starting_structure": "a calculated one from the Alexandria database"}, "ground_state": {"method": "r²SCAN", "program": "dft", "energy_above_hull_meV_per_atom": 78, "magnetic_order": "none"}, "run_times": {"this_property": ["r²SCAN single point with electric field gradients (5 atoms, 490 k-points): 7 s on 4 vCPUs (AMD EPYC)."]}}